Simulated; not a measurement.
{"formula": "K2HgNpCl6", "space_group": "R3", "property": "band gap", "method": {"name": "HSE06, without phonons or spin–orbit coupling", "program": "dft", "known_error": "We have no test on such magnets, and in our tests on four magnetic dioxides of actinides HSE06 missed the measured gap by 0.3 eV on average."}, "notes": ["The least direct gap is taken within one spin.", "Spin–orbit coupling, which is left out, splits a partly filled f shell, and may change this gap markedly.", "Coordinates of k are in the reciprocal axes of the conventional cell.", "The remaining notes are on the crystal's structure and ground state.", "A partly filled 5f shell has several states in r²SCAN, and a calculation can end in one that is up to 0.1 eV per atom above the lowest, with another gap and another ranking of the magnetic orders.", "The ground state's moments on neptunium are the spins alone, without the orbital moments that spin–orbit coupling brings. The real moments on neptunium, and their order, may be quite different, or they may vanish.", "r²SCAN puts the filled 5f levels of neptunium too high and the empty ones too low, so the real gap may be much wider than r²SCAN's, as it was by 1.5 to 2 eV in our tests of three dioxides.", "r²SCAN+rVV10 can choose the wrong magnetic order, or give one to a crystal that really has none."], "caution": "The crystal's structure or ground state is in some doubt; see the notes after the results.", "values": {"band_gap_eV": 2.55, "gap_type": "indirect", "valence_top_at": "zone-boundary point k = (0.5, 0, 0.5)", "conduction_bottom_at": "zone-boundary point k = (0, 0.5, 1)", "least_direct_gap_eV": 2.59, "least_direct_gap_at": "zone-boundary point k = (0.5, 0, 0.5)", "band_gap_with_spin_orbit_eV": null}, "structure": {"cell": {"a": 7.475, "c": 21.931}, "sites": [["K", "3a", 0, 0, 0], ["K", "3a", 0, 0, 0.4693], ["Hg", "3a", 0, 0, 0.1649], ["Np", "3a", 0, 0, 0.6512], ["Cl", "9b", 0.0592, 0.7555, 0.5797], ["Cl", "9b", 0.0684, 0.3594, 0.3853]], "relaxed_in": "r²SCAN+rVV10", "starting_structure": "a calculated one from the Alexandria database"}, "ground_state": {"method": "r²SCAN+rVV10", "program": "dft", "energy_above_hull_meV_per_atom": 120, "band_gap_eV": 1.64, "band_gap_with_spin_orbit_eV": 1.54, "magnetic_order": "ferromagnetic", "kind_of_order_is_decided_in_this_method": false}, "notes_on_the_results": {"notes": ["Both edges belong to the majority spin.", "HSE06 with spin–orbit coupling isn't set up here for magnets. The change that the coupling makes in r²SCAN+rVV10 would leave a gap of 2.45 eV, but what it does to this partly filled shell there needn't hold in HSE06.", "The remaining notes are on the crystal's structure and ground state.", "The magnetic order is undecided, since the lowest states are too close to rank with confidence. The spins lie 7.5 Å or more apart and hardly couple, so they would be paramagnetic at all but the lowest temperatures.", "The gap depends on the order: in r²SCAN+rVV10 and on the same k-points, another state, with opposed spins and no net moment, has a gap that is 0.08 eV wider."]}, "run_times": {"this_property": ["HSE06 single point with band energies, 2 runs (10 atoms, 25 k-points, bands at 4 k-points, spin-polarised): 2.5 to 3.3 min each on 16 vCPUs.", "PBEsol+U single point, 2 runs (10 atoms, 2×2×2 k-mesh, spin-polarised): 13 to 16 s each on 4 vCPUs (Intel Xeon).", "PBEsol+U search for the lowest filling of the orbitals (10 atoms, 2×2×2 k-mesh, spin-polarised, light settings): 2.8 min on 4 vCPUs (Intel Xeon).", "Together these used 1.8 vCPU-hours."]}}